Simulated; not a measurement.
{"film": "amorphous GeO₂", "guest": "Mg", "charge": "+2", "method": "Plane-wave PAW DFT in our DFT code, at Γ, in fixed periodic cells with one added atom of the guest. Many starts were proposed by a learned potential, and r²SCAN found every structure here, with a cutoff of 330 eV, coarse grids and a held total spin. Energies are single points at those structures, with a free spin and the program's search for lower electronic states, in r²SCAN, r²SCAN+rVV10 and PBEsol at 570 eV, and in HSE06 and DD-PBE0 at 510 eV. (The cutoffs are smooth, and the program's warnings quote their upper ends, 10% higher.) Another method may prefer another site, spin or path than r²SCAN's. DD-PBE0 is PBE0 with 1/ε∞ of exact exchange, here 0.4. A full shell with a wide gap was tested for a magnetic state only in r²SCAN. There is no spin–orbit coupling, and no thermal or zero-point term. A cell's highest filled and lowest empty Kohn–Sham levels are given where they lie at the guest, shifted for its images, which can put them outside the gap.", "cells": "The film is modelled by 6 periodic cells, with no surface, which were chosen from 11 for a low energy and a wide gap. First the learned potential PET-MAD-S 1.6 quenched them from the melt at a median rate of about 60 K/ps, with springs to keep hot anions from pairing. r²SCAN, in an earlier build of our DFT code, then aged each by keeping whichever of over 100 local disturbances lowered it, and r²SCAN+rVV10 relaxed it to zero stress. This record uses 2 of them.", "check_against_measurements": "This film and charge haven't been checked. In the method's main check, which it missed, singly charged ions' barriers in SiO₂ and As₂Se₃ were about a quarter too low. Six looser comparisons were from 56% too low to 31% too high, and four disputed or doubtful measurements were missed by factors of 2 to 9.", "known_errors": "Cells' barriers scatter by a median 21% of their mean. A missed chain leaves a barrier too high, and a missed site too low. Searched twice as hard from another seed, 11 barriers under 2.8 eV moved by a mean of 7% (37% at worst). Higher ones are usually too high: 11 moved by a mean of 12% (39% at worst), mostly downwards. The RPA, at r²SCAN's structures, differed from 113 full shells' barriers by a mean of 4%, and VASP's r²SCAN from 14 barriers by 1%. In cells four times as large, 9 barriers at charge +1 moved by a mean of 1.4%, and 3 other saddles weren't found again. Real films have rarer and deeper traps, and other defects, than a few small cells do.", "film_alone": {"atoms_in_a_cell": {"Ge": 36, "O": 72}, "density_g_per_cm3": 3.45, "r²SCAN_permittivity_at_Γ_as_a_median_of_three_cells": {"static": 5.12, "optical": 2.5}, "gap_at_Γ_eV": {"r²SCAN": 4.08, "r²SCAN+rVV10": 4.04, "PBEsol": 3.39, "HSE06": 5.33, "DD-PBE0": 7.73}}, "definitions": "A cell's barrier is the highest top on the lowest chain of hops found that takes the guest from its lowest site to a site at least 10 Å away, and counts from the lowest site. The search, in r²SCAN, pulled the guest from the low sites in many directions, ran elastic bands between some of them, converged the saddles that mattered, and relaxed to both sides of each. The other methods were run only at the first site and r²SCAN's one or two highest tops, so they can miss their own highest. It's that atom's own barrier, with no field and no other defect. The charge is the whole cell's, and the barrier has no correction for its images. The film's strain energy is that of its atoms as they stand, with the guest taken away, over the untouched film. Its lasting change compares the last site with the first, each emptied and relaxed. Two of the film's atoms count as bonded up to 0.33 Å over their covalent radii's sum, unless both are Si, Ge, B or P and they share two or more N, O or C neighbours. A bond is listed as broken or made only if their distance also changes by over 0.5 Å, and a metal's contacts with metals, Si or Ge aren't listed.", "this_charge's_mean_energy_over_the_stablest_at_mid-gap_eV": {"r²SCAN": 0.0, "HSE06": 0.0}, "mean_barrier_eV": {"r²SCAN": 1.43, "r²SCAN+rVV10": 1.44, "PBEsol": 1.28, "HSE06": 1.42, "DD-PBE0": 1.58}, "methods_spread_percent_of_r²SCAN's": 21, "methods_agree_on_the_cells'_order": true, "rates": {"about": "log₁₀ of the rate a second of such a move, from each method's mean barrier, with an assumed prefactor of 10¹³ a second, no field, and the film and the charge unchanged. An error of 0.2 eV is 1.5 powers of ten at 400 °C.", "100 °C": {"r²SCAN": -6.3, "r²SCAN+rVV10": -6.4, "PBEsol": -4.3, "HSE06": -6.2, "DD-PBE0": -8.3, "r²SCAN's_slowest_and_fastest_cells": [-9.1, -3.6]}, "400 °C": {"r²SCAN": 2.3, "r²SCAN+rVV10": 2.2, "PBEsol": 3.4, "HSE06": 2.4, "DD-PBE0": 1.2, "r²SCAN's_slowest_and_fastest_cells": [0.8, 3.8]}}, "by_cell": {"cell 1": {"search": "341 pulls and 27 bands met 56 sites and 17 converged saddles, in 9,094 force calls, of which the last 3,742 gained little or nothing.", "barrier_eV": {"r²SCAN": 1.23, "r²SCAN+rVV10": 1.23, "PBEsol": 1.08, "HSE06": 1.24, "DD-PBE0": 1.4}, "r²SCAN": {"lowest_site": {"film's_bonds_changed": "none", "neighbours_Å": "O 1.97, O 2.01, O 2.03, O 2.04, O 2.11, O 2.65", "guest's_Bader_charge_e": 1.77, "cell's_moment_μB": 0, "film's_strain_energy_eV": 1.81}, "highest_top": {"distance_from_the_lowest_site_Å": 4.9, "film's_bonds_changed_since_then": "none", "neighbours_Å": "O 1.97, O 2.00, O 2.02, O 2.07", "guest's_Bader_charge_e": 1.78, "cell's_moment_μB": 0, "film's_strain_energy_eV": 2.23}, "hops": [{"neighbours_at_the_top_Å": "O 1.94, O 1.99, O 2.00, O 2.21, O 2.23, O 2.54", "neighbours_there_Å": "O 2.05, O 2.07, O 2.11, O 2.18, O 2.21, O 2.39", "guest_moves_Å": 4.7, "film's_largest_move_Å": 0.6, "lesser_sites_passed": 2}, {"neighbours_at_the_top_Å": "O 1.97, O 2.00, O 2.02, O 2.07", "neighbours_there_Å": "O 2.03, O 2.10, O 2.14, O 2.14, O 2.62", "guest_moves_Å": 3.4, "film's_largest_move_Å": 0.6, "lesser_sites_passed": 5}, {"neighbours_at_the_top_Å": "O 1.94, O 2.00, O 2.06, O 2.37, O 2.39", "neighbours_there_Å": "O 2.09, O 2.13, O 2.20, O 2.24, O 2.29", "guest_moves_Å": 3.5, "film's_largest_move_Å": 0.6, "lesser_sites_passed": 1}, {"neighbours_at_the_top_Å": "O 2.04, O 2.05, O 2.10", "neighbours_there_Å": "O 2.07, O 2.10, O 2.10, O 2.22", "guest_moves_Å": 1.6, "film's_largest_move_Å": 0.6}, {"neighbours_at_the_top_Å": "O 2.02, O 2.06, O 2.19, O 2.61", "neighbours_there_Å": "O 2.02, O 2.06, O 2.14, O 2.22", "guest_moves_Å": 1.4, "film's_largest_move_Å": 0.7}], "film's_bonds_changed_at_the_end": "none", "lasting_change_in_the_film_eV": 0.0}}, "cell 2": {"search": "156 pulls and 10 bands met 57 sites and 20 converged saddles, in 5,490 force calls, of which the last 3,836 gained little or nothing.", "barrier_eV": {"r²SCAN": 1.64, "r²SCAN+rVV10": 1.66, "PBEsol": 1.49, "HSE06": 1.59, "DD-PBE0": 1.75}, "r²SCAN": {"lowest_site": {"film's_bonds_changed": "none", "neighbours_Å": "O 2.05, O 2.12, O 2.13, O 2.15, O 2.30", "guest's_Bader_charge_e": 1.79, "cell's_moment_μB": 0, "film's_strain_energy_eV": 1.7, "atoms_within_3.6_Å_of_the_guest_xyz": "O -0.40 1.66 -1.14; O 2.05 -0.56 0.00; O 0.32 -1.00 -1.86; O -1.86 -0.82 0.71; O 0.67 1.85 1.20; Ge -0.22 2.92 0.13; Ge 2.07 -1.28 -1.67; O -1.15 0.64 2.88; Ge -2.54 -0.23 2.28; Ge 0.11 1.94 -2.83; O -1.92 -2.60 -1.42; Ge -2.88 -2.12 -0.08"}, "highest_top": {"distance_from_the_lowest_site_Å": 7.5, "film's_bonds_changed_since_then": "none", "neighbours_Å": "O 2.04, O 2.04, O 2.32, O 2.38", "guest's_Bader_charge_e": 1.8, "cell's_moment_μB": 0, "film's_strain_energy_eV": 2.12}, "hops": [{"top_eV": 1.18, "neighbours_at_the_top_Å": "O 1.93, O 2.00, O 2.05, O 2.18, O 2.66", "next_site_eV": 0.81, "neighbours_there_Å": "O 1.99, O 2.00, O 2.08, O 2.10, O 2.12", "guest_moves_Å": 3.8, "film's_largest_move_Å": 0.8, "lesser_sites_passed": 2}, {"neighbours_at_the_top_Å": "O 1.95, O 1.96, O 2.06, O 2.11", "next_site_eV": 0.84, "neighbours_there_Å": "O 2.00, O 2.01, O 2.10, O 2.10, O 2.22", "guest_moves_Å": 1.4, "film's_largest_move_Å": 0.6}, {"top_eV": 1.3, "top_is": "the highest point of a pull or a band, as no saddle converged", "neighbours_at_the_top_Å": "O 1.99, O 2.03, O 2.17, O 2.32", "next_site_eV": 0.66, "neighbours_there_Å": "O 2.06, O 2.06, O 2.09, O 2.23, O 2.50", "guest_moves_Å": 2.7, "film's_largest_move_Å": 0.7, "lesser_sites_passed": 1}, {"top_eV": 1.64, "neighbours_at_the_top_Å": "O 2.04, O 2.04, O 2.32, O 2.38", "next_site_eV": 0.05, "neighbours_there_Å": "O 2.04, O 2.06, O 2.08, O 2.24, O 2.47", "guest_moves_Å": 4.0, "film's_largest_move_Å": 0.8}, {"top_eV": 1.19, "neighbours_at_the_top_Å": "O 1.93, O 1.94, O 2.60", "next_site_eV": 0.33, "neighbours_there_Å": "O 2.02, O 2.06, O 2.20, O 2.33, O 2.33", "guest_moves_Å": 3.2, "film's_largest_move_Å": 0.8, "lesser_sites_passed": 1}], "film's_bonds_changed_at_the_end": {"made": {"Ge–O": 1}}, "lasting_change_in_the_film_eV": 0.0}}}, "run_times": ["further relaxations at one charge, in r²SCAN at the searches' cutoff, in our DFT code, 2 runs (109 atoms): 1,238 to 1,408 s each on 8 vCPUs (AMD EPYC).", "a stretch of the search for hops, in r²SCAN at the searches' cutoff, in our DFT code, 4 runs (109 atoms): 1,894 to 7,565 s each on 16 vCPUs (AMD EPYC).", "bands that could complete a lower chain, in r²SCAN at the searches' cutoff, in our DFT code, 2 runs (109 atoms): 18 to 36 s each on one H100.", "single points in r²SCAN, with the search for lower states, in our DFT code, 6 runs (108 to 109 atoms): 102 to 597 s each on 8 vCPUs (AMD EPYC, AMD EPYC 9755, Intel Xeon).", "single points in r²SCAN, then r²SCAN+rVV10, then PBEsol, with the search for lower states, in our DFT code, 5 runs (109 atoms): 87 to 170 s each on 8 vCPUs (AMD EPYC, AMD EPYC 9755, Intel Xeon).", "single points in HSE06, then DD-PBE0, with the search for lower states, in our DFT code, 5 runs (109 atoms): 15 to 25 s each on one H100.", "relaxations of the film with the guest taken out, in r²SCAN at the searches' cutoff, in our DFT code, 2 runs (108 atoms): 191 to 393 s each on 4 vCPUs (AMD EPYC 9755)."]}